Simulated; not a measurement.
{"material": "amorphous SiO₂/largely crystalline HfO₂ with an oxide layer of 75% Sn and 25% Nb", "family": "dipole layers between amorphous silica and largely crystalline hafnia", "design": {"dopant": "Sn", "codopant": "Nb", "share": 25}, "added_cations_1e14_per_cm2": {"Nb": 1.81, "Sn": 5.44}, "method": "Learned potentials made this structure. NEP89 quenched the two films, and PET-MAD relaxed them, and then, with every mass set to 25 u, melted the middle of the stack at 5000 K, held it at 3200 K for 4.5 ps, cooled it to 1400 K in 9 ps and then to 100 K, and relaxed it. r²SCAN at 500 eV (PAW, Γ point, dipole correction) then relaxed it for up to 12 steps, towards 0.12 eV/Å. Atoms tagged 0 stayed where the potentials put them, and those tagged 2 moved as one body. The undoped stacks' and crystalline oxides' values were calculated beforehand in the DFT code, with the same PAW files. A threshold shift is the vacuum step of a blank, which is the same stack with a layer of HfO₂, less this stack's.", "check_against_measurements": "This method missed its check: for six elements, differences between mean shifts were 0.32 V off, where 0.25 was allowed and predicting no change gives 0.44. That supports a large change's direction, and not its size. The other quantities are unchecked. No measured shift was compared for Nb. No measured shift was compared for Sn.", "limits": "There is no silicon channel, gate metal or fixed charge, and the layer was put at the interface by hand. The potentials have no explicit long-range electrostatics. PET-MAD's energies favour large dipoles more than r²SCAN's do, so it probably exaggerates differences between layers. The slab's free faces can set its gap. The melt's height is fixed by an assumed volume for each oxide, which the added thickness mostly repeats.", "note": "This is one small glass. Its step scatters from glass to glass by 0.6 to 1.2 V, depending on the layer, so only the mean of many is a prediction. A state's shares are as the DFT code divides it among the atoms, and another division would give other shares.", "zero_of_the_shifts": "The blank only adds HfO₂ to HfO₂, which should shift nothing, yet its vacuum step lies 0.26 ± 0.05 V from that of the stack with no layer, for an unknown cause. So the zero of these shifts is unsure by about that much, and those from the blank were mostly more negative than the measured ones. This layer's mean shift is negative from the blank and positive from the stack with no layer, so the calculation doesn't show which way it moves a threshold.", "threshold_shift_of_all_cells_V": {"mean": -0.129, "standard_error": 0.076, "cells": 112, "mean_from_the_stack_with_no_layer": 0.129}, "left_out_of_the_mean_because": "the gap was under 0.2 eV", "r2SCAN": {"vacuum_step_hafnia_less_silica_eV": -3.418, "slab_gap_eV": 0.046, "highest_filled_state_shares": {"Si": 0.06, "O": 0.93, "Hf": 0.0, "Sn": 0.0, "Nb": 0.01}, "lowest_empty_state_shares": {"Si": 0.01, "O": 0.42, "Hf": 0.05, "Sn": 0.11, "Nb": 0.4}, "threshold_shift_V": 2.797, "largest_force_left_eV_per_angstrom": 0.109, "dopants": {"Nb": {"effective_coordination_number": 4.16, "oxygen_bond_angstrom": 1.875, "share_of_its_oxygens_on_Si": 0.22, "share_of_its_oxygens_on_Hf": 0.56}, "Sn": {"effective_coordination_number": 5.0, "oxygen_bond_angstrom": 2.024, "share_of_its_oxygens_on_Si": 0.29, "share_of_its_oxygens_on_Hf": 0.62}}, "Si_O_Si_bridges": 41, "oxygens_on_one_Si": 14, "O_O_bonds": 0}, "structure_from_the_learned_potentials": {"cell_angstrom": [10.5, 10.5, 30.0], "elements": "Si O O Si Si O O O O Si O O O Si O Si O Si O O O O Si O Si Si Si Si O O Si O O O Si Si Si Si O O O O Si O O O Si O O O O O O O O Si O O O O O O O O O Si O Si O Si O Si O O O Hf O O Hf O Hf Hf Hf O O Hf Hf O Hf O O O Hf O Hf O O O O O Hf Hf O O Hf O Hf O O O O O O Hf Hf O O Hf O O O O O Hf O Hf O O O Hf O Hf O O O Hf Hf O O Hf O O O O Sn Sn Nb O O O O O Sn O Sn O O O Sn O O O O Sn Nb O O O O", "tags": "0111101011101010110111000111001100110100100001010011111111011110001000012122112121212112222112111121222122111121111221221211222222122112121121211111111111111111111111111", "positions_angstrom": [[6.169, 8.598, 8.731], [0.544, 10.359, 12.069], [10.031, 3.196, 9.903], [9.637, 10.012, 11.311], [7.789, 4.637, 12.426], [3.147, 6.063, 6.972], [2.311, 5.396, 13.522], [7.966, 6.501, 6.228], [4.656, 8.042, 9.672], [6.087, 6.162, 13.999], [5.784, 10.043, 13.569], [3.481, 0.656, 8.392], [8.911, 7.843, 14.733], [1.668, 5.991, 7.662], [6.5, 4.378, 11.492], [1.436, 3.488, 6.363], [8.514, 9.868, 12.489], [1.797, 0.521, 12.816], [7.749, 8.847, 8.922], [10.446, 3.99, 14.897], [4.932, 1.332, 10.418], [0.501, 7.179, 13.083], [9.06, 3.06, 6.708], [9.16, 4.525, 7.353], [2.323, 1.757, 8.579], [10.33, 3.971, 11.269], [4.957, 4.91, 11.594], [1.628, 6.232, 12.295], [2.502, 4.258, 5.35], [5.231, 5.897, 5.572], [9.323, 8.355, 8.931], [9.05, 4.916, 11.514], [0.892, 1.212, 9.101], [1.892, 6.64, 9.142], [3.415, 6.955, 10.004], [0.492, 7.159, 17.286], [6.396, 6.218, 6.716], [0.022, 7.786, 14.497], [6.425, 4.864, 7.653], [9.197, 1.808, 7.742], [7.526, 5.987, 13.27], [5.918, 7.503, 7.571], [6.14, 3.351, 7.076], [2.119, 2.193, 7.027], [5.834, 2.175, 8.146], [2.909, 2.835, 9.659], [3.899, 4.96, 5.999], [2.643, 7.188, 11.465], [10.445, 3.09, 5.768], [4.702, 3.563, 6.327], [0.624, 9.2, 14.946], [2.659, 1.445, 11.846], [1.044, 5.041, 11.339], [8.128, 5.733, 16.664], [4.283, 5.567, 10.281], [3.714, 2.286, 10.966], [4.158, 3.53, 11.896], [9.16, 0.722, 10.313], [7.493, 2.953, 6.193], [10.406, 2.865, 12.507], [9.773, 8.615, 10.51], [10.182, 9.218, 7.939], [1.474, 1.318, 14.201], [9.209, 6.753, 8.56], [0.376, 6.528, 6.741], [5.028, 0.92, 8.81], [5.796, 5.006, 15.067], [9.854, 1.72, 9.224], [5.696, 10.062, 8.31], [9.309, 6.097, 7.111], [1.32, 4.409, 7.723], [9.657, 2.935, 13.967], [7.349, 10.123, 22.833], [9.702, 0.339, 17.283], [2.096, 2.388, 24.598], [5.6, 3.759, 23.123], [2.085, 3.523, 21.019], [0.493, 3.367, 18.924], [3.851, 6.343, 24.226], [2.261, 8.761, 20.968], [2.099, 3.758, 23.125], [7.634, 7.626, 16.702], [9.099, 9.01, 23.125], [3.466, 3.278, 18.921], [5.602, 5.198, 24.649], [9.034, 9.812, 19.065], [2.269, 9.967, 18.827], [7.348, 7.598, 22.641], [0.351, 6.344, 24.226], [0.346, 7.596, 22.641], [9.099, 7.639, 24.599], [5.666, 8.656, 20.922], [5.687, 10.036, 19.364], [5.601, 10.448, 24.648], [2.023, 4.654, 19.317], [5.72, 7.08, 17.282], [8.998, 8.693, 20.94], [9.396, 6.328, 20.162], [2.096, 7.638, 24.601], [4.002, 8.713, 18.895], [2.098, 9.008, 23.127], [7.351, 6.344, 24.225], [3.844, 7.596, 22.642], [3.759, 5.955, 18.866], [0.349, 1.095, 24.223], [0.349, 10.122, 22.835], [0.283, 2.172, 20.571], [5.271, 3.492, 20.881], [1.879, 7.954, 17.653], [1.936, 6.263, 20.56], [0.345, 2.346, 22.639], [9.422, 1.566, 14.922], [4.252, 1.132, 15.518], [0.392, 7.637, 20.62], [7.408, 7.14, 20.522], [9.099, 10.448, 24.649], [3.843, 2.346, 22.64], [1.722, 4.805, 15.254], [0.351, 4.874, 22.836], [2.1, 10.447, 24.649], [2.034, 0.978, 20.168], [5.597, 2.389, 24.594], [5.495, 3.703, 17.584], [3.828, 7.392, 20.574], [2.102, 5.196, 24.65], [3.85, 1.095, 24.224], [9.096, 2.389, 24.595], [3.85, 4.873, 22.835], [5.597, 7.639, 24.597], [9.1, 3.76, 23.123], [1.955, 0.47, 17.15], [7.35, 1.096, 24.222], [3.849, 10.122, 22.835], [9.462, 0.834, 20.171], [7.488, 9.743, 15.932], [5.599, 9.01, 23.124], [3.86, 2.014, 20.571], [7.345, 2.348, 22.638], [5.515, 6.232, 20.735], [9.204, 4.521, 19.025], [9.1, 5.198, 24.649], [7.37, 8.382, 18.851], [7.35, 4.875, 22.833], [0.451, 9.197, 19.294], [3.94, 2.31, 17.126], [7.042, 4.093, 16.301], [3.893, 7.311, 17.167], [9.584, 7.95, 17.489], [3.168, 6.008, 16.189], [6.693, 2.231, 15.689], [3.989, 8.774, 15.913], [8.395, 3.172, 17.615], [7.531, 9.174, 13.982], [2.547, 3.348, 16.25], [5.422, 4.707, 19.355], [8.152, 3.488, 13.568], [6.33, 7.621, 14.732], [4.208, 0.807, 18.513], [7.993, 1.198, 16.684], [4.974, 6.026, 12.817], [9.301, 3.639, 20.822], [5.333, 0.732, 20.805], [0.525, 5.732, 18.106], [0.549, 0.507, 15.75], [4.253, 10.071, 14.584], [7.319, 5.336, 19.288], [0.581, 6.694, 15.677], [2.896, 9.878, 13.333], [7.266, 0.411, 18.44]]}, "structure_after_r2SCAN": {"cell_angstrom": [10.5, 10.5, 30.0], "elements": "Si O O Si Si O O O O Si O O O Si O Si O Si O O O O Si O Si Si Si Si O O Si O O O Si Si Si Si O O O O Si O O O Si O O O O O O O O Si O O O O O O O O O Si O Si O Si O Si O O O Hf O O Hf O Hf Hf Hf O O Hf Hf O Hf O O O Hf O Hf O O O O O Hf Hf O O Hf O Hf O O O O O O Hf Hf O O Hf O O O O O Hf O Hf O O O Hf O Hf O O O Hf Hf O O Hf O O O O Sn Sn Nb O O O O O Sn O Sn O O O Sn O O O O Sn Nb O O O O", "tags": "0111101011101010110111000111001100110100100001010011111111011110001000012122112121212112222112111121222122111121111221221211222222122112121121211111111111111111111111111", "positions_angstrom": [[6.169, 8.598, 8.731], [0.536, 10.374, 11.951], [10.005, 3.215, 9.854], [9.6, 10.024, 11.252], [7.712, 4.741, 12.307], [3.147, 6.063, 6.972], [2.228, 5.442, 13.389], [7.966, 6.501, 6.228], [4.661, 8.05, 9.674], [5.988, 6.248, 13.836], [5.706, 10.109, 13.396], [3.481, 0.656, 8.392], [8.796, 7.88, 14.593], [1.668, 5.991, 7.662], [6.434, 4.44, 11.383], [1.436, 3.488, 6.363], [8.542, 10.023, 12.51], [1.749, 0.547, 12.721], [7.749, 8.847, 8.922], [10.343, 4.062, 14.843], [4.938, 1.35, 10.418], [0.421, 7.234, 12.949], [9.06, 3.06, 6.708], [9.16, 4.525, 7.353], [2.323, 1.757, 8.579], [10.271, 4.043, 11.176], [4.884, 4.942, 11.496], [1.56, 6.304, 12.166], [2.502, 4.258, 5.35], [5.231, 5.897, 5.572], [9.334, 8.36, 8.924], [8.984, 4.977, 11.412], [0.892, 1.212, 9.101], [1.892, 6.64, 9.142], [3.393, 6.991, 9.95], [0.381, 7.239, 17.106], [6.396, 6.218, 6.716], [-0.095, 7.837, 14.341], [6.425, 4.864, 7.653], [9.197, 1.808, 7.742], [7.425, 6.115, 13.099], [5.918, 7.503, 7.571], [6.14, 3.351, 7.076], [2.119, 2.193, 7.027], [5.834, 2.175, 8.146], [2.912, 2.853, 9.637], [3.899, 4.96, 5.999], [2.622, 7.255, 11.41], [10.445, 3.09, 5.768], [4.702, 3.563, 6.327], [0.494, 9.244, 14.822], [2.674, 1.469, 11.822], [0.974, 5.115, 11.225], [8.05, 5.791, 16.519], [4.201, 5.564, 10.186], [3.718, 2.308, 10.935], [4.134, 3.557, 11.872], [9.12, 0.748, 10.294], [7.493, 2.953, 6.193], [10.322, 2.967, 12.443], [9.658, 8.578, 10.565], [10.25, 9.235, 8.038], [1.37, 1.366, 14.077], [9.209, 6.753, 8.56], [0.376, 6.528, 6.741], [5.028, 0.92, 8.81], [5.714, 5.073, 14.888], [9.854, 1.72, 9.224], [5.696, 10.062, 8.31], [9.309, 6.097, 7.111], [1.32, 4.409, 7.723], [9.559, 3.042, 13.876], [7.22, 10.182, 22.61], [9.584, 0.412, 17.121], [1.966, 2.447, 24.376], [5.47, 3.818, 22.9], [1.961, 3.602, 20.798], [0.37, 3.428, 18.698], [3.722, 6.402, 24.003], [2.141, 8.824, 20.758], [1.969, 3.817, 22.902], [7.521, 7.678, 16.531], [8.969, 9.069, 22.903], [3.373, 3.352, 18.715], [5.472, 5.257, 24.426], [8.916, 9.886, 18.871], [2.146, 10.027, 18.636], [7.218, 7.657, 22.419], [0.222, 6.404, 24.003], [0.217, 7.656, 22.418], [8.969, 7.698, 24.376], [5.55, 8.728, 20.716], [5.57, 10.13, 19.165], [5.471, 10.507, 24.426], [1.91, 4.709, 19.087], [5.629, 7.094, 17.132], [8.871, 8.755, 20.733], [9.269, 6.401, 19.951], [1.966, 7.697, 24.378], [3.898, 8.793, 18.708], [1.969, 9.068, 22.904], [7.221, 6.403, 24.002], [3.714, 7.656, 22.42], [3.655, 6.021, 18.676], [0.22, 1.154, 24.0], [0.219, 10.181, 22.612], [0.165, 2.244, 20.346], [5.148, 3.571, 20.671], [1.766, 8.024, 17.496], [1.813, 6.331, 20.331], [0.216, 2.405, 22.416], [9.301, 1.663, 14.8], [4.116, 1.25, 15.305], [0.271, 7.695, 20.395], [7.283, 7.214, 20.311], [8.969, 10.507, 24.426], [3.713, 2.405, 22.417], [1.626, 4.886, 15.106], [0.221, 4.933, 22.613], [1.97, 10.506, 24.427], [1.919, 1.056, 19.969], [5.467, 2.448, 24.372], [5.418, 3.811, 17.388], [3.706, 7.459, 20.359], [1.972, 5.255, 24.428], [3.72, 1.154, 24.001], [8.967, 2.448, 24.372], [3.72, 4.932, 22.613], [5.467, 7.698, 24.374], [8.97, 3.819, 22.9], [1.819, 0.535, 16.989], [7.22, 1.155, 23.999], [3.719, 10.181, 22.613], [9.353, 0.897, 19.992], [7.388, 9.813, 15.777], [5.469, 9.069, 22.902], [3.739, 2.091, 20.352], [7.215, 2.408, 22.416], [5.396, 6.303, 20.541], [9.094, 4.603, 18.797], [8.971, 5.257, 24.426], [7.249, 8.463, 18.647], [7.22, 4.934, 22.61], [0.332, 9.292, 19.119], [3.909, 2.412, 16.915], [6.972, 4.154, 16.078], [3.806, 7.4, 16.993], [9.476, 8.022, 17.332], [3.053, 6.133, 15.99], [6.53, 2.276, 15.553], [3.97, 8.909, 15.826], [8.291, 3.234, 17.408], [7.428, 9.223, 13.83], [2.464, 3.467, 16.15], [5.311, 4.792, 19.147], [8.061, 3.648, 13.521], [6.216, 7.691, 14.597], [4.124, 0.898, 18.291], [7.876, 1.263, 16.506], [4.872, 6.099, 12.677], [9.192, 3.713, 20.603], [5.182, 0.794, 20.621], [0.409, 5.808, 17.921], [0.421, 0.558, 15.589], [4.194, 10.154, 14.438], [7.205, 5.403, 19.12], [0.465, 6.752, 15.518], [2.798, 9.87, 13.266], [7.154, 0.515, 18.282]]}, "run_times": ["melt and quench of 2 cells with the learned potential PET-MAD, 64 runs (169 atoms): 3,264 to 5,570 s each on 4 vCPUs (AMD EPYC, Intel Xeon).", "r²SCAN relaxation, 126 runs (169 atoms): 157 to 1,310 s each on 16 vCPUs (AMD EPYC, Intel Xeon).", "HSE06 single point, 3 runs (169 atoms): 434 to 859 s each on 16 vCPUs (AMD EPYC, Intel Xeon)."]}